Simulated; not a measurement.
{"formula": "BaCaCu2", "space_group": "Amm2", "property": "electric field gradients and quadrupole couplings", "method": {"name": "r²SCAN", "program": "dft", "known_error": "In our tests on 74 crystals, 83 quadrupole couplings of various elements lay typically 10% from the measured ones, and within 25% four times in five, though small ones can be far off."}, "notes": ["The gradients are for atoms at rest. Vzz is the tensor's principal value of largest size. A coupling is the size of eQVzz/h, for the isotope's tabulated quadrupole moment Q (Stone, IAEA, INDC(NDS)-0833, 2021). A site's number counts its element's sites in the structure's order."], "caution": "Some of these results are doubtful; see the notes after them.", "structure": {"cell": {"a": 4.326, "b": 4.34, "c": 12.164}, "sites": [["Ba", "2a", 0, 0, 0], ["Ca", "2b", 0.5, 0, 0.2724], ["Cu", "2a", 0, 0, 0.7074], ["Cu", "2b", 0.5, 0, 0.6106]], "relaxed_in": "r²SCAN", "starting_structure": "a calculated one from the Alexandria database"}, "values": {"sites": {"Ba": {"Vzz_1e21_V_per_m2": 3.06, "asymmetry": 0.05, "isotope": "137Ba", "quadrupole_coupling_size_MHz": 17.4, "highest_NQR_line_MHz": 8.72}, "Ca": {"Vzz_1e21_V_per_m2": 2.23, "asymmetry": 0.46, "isotope": "43Ca", "quadrupole_coupling_size_MHz": 2.2, "highest_NQR_line_MHz": 0.46}, "Cu1": {"Vzz_1e21_V_per_m2": -3.29, "asymmetry": 0.17, "Vzz_axis": "along a", "isotope": "63Cu", "quadrupole_coupling_size_MHz": 17.5, "highest_NQR_line_MHz": 8.81}, "Cu2": {"Vzz_1e21_V_per_m2": 4.57, "asymmetry": 0.51, "Vzz_axis": "along b", "isotope": "63Cu", "quadrupole_coupling_size_MHz": 24.3, "highest_NQR_line_MHz": 12.7}}}, "ground_state": {"method": "r²SCAN", "program": "dft", "energy_above_hull_meV_per_atom": 65, "magnetic_order": "none"}, "notes_on_the_results": {"notes": ["By Löwdin's projections, Cu1's d orbitals hold 9.79 electrons, and dxy + dx²−y² − (dxz + dyz)/2 − dz² is +0.01, with z along the axis of Vzz; Cu2's d orbitals hold 9.78 electrons, and dxy + dx²−y² − (dxz + dyz)/2 − dz² is 0.00, with z along the axis of Vzz. These counts move charge from anions to cations, so they compare only between sites with like neighbours, and to about 0.03 electron. A positive imbalance makes Vzz more positive, but uneven p orbitals, which aren't counted, often outweigh it.", "At Ba and Ca, a coarser mesh of k-points may change the gradient by up to a quarter, or by 0.04 × 10²¹ V/m² where it is small."]}, "run_times": {"this_property": ["r²SCAN single point with electric field gradients, 2 runs (4 atoms): 24 s (3,528 k-points) and 59 s (9,000 k-points) on 16 vCPUs.", "r²SCAN single point (4 atoms, 1,920 k-points): 59 s on 4 vCPUs (AMD EPYC).", "Together these used 26 vCPU-minutes."]}}